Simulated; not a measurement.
{"formula": "C16H13AuCl4N2", "space_group": "Pc", "property": "relaxed structure and formation energy", "method": {"name": "r²SCAN+rVV10", "program": "dft", "known_error": "On molecular and organic crystals with hydrogen in our tests, none with a Hubbard U, it put 14 formation energies 0.1 eV per atom below their measured enthalpies, and made volumes 5% too small, on average. Its competing phases and elements may have used any of our builds. Put on one zero, their energies agreed within 0.13 meV per atom in nine of ten, but about one magnetic run in fifty ended in another state."}, "notes": ["The values with spin–orbit coupling rest on a further run, with no atom moved. All the others leave it out.", "The hull is built from a list of measured and predicted phases of these elements, in the same method. Most of those were relaxed by a learned potential and then loosely by DFT, which in a few left the potential's cell as it was.", "In our tests the cohesive energies of 22 transition metals missed by 0.4 eV per atom on average, and a compound carries its elements' errors in proportion.", "The formation energy leaves out zero-point energy, which matters with so much hydrogen, and in our tests those of compounds rich in N–H bonds lay 0.06 to 0.19 eV per atom below their measured enthalpies.", "The cohesive energy is relative to free atoms, and not to free molecules.", "An organic compound can lie far above the hull and still keep, since its bonds change only over high barriers.", "The groups are judged by their atoms' distances, and leave out bonds to metals.", "A label such as N1 counts that element's sites, in the structure's order.", "The formation energy is relative to N₂ molecules, H₂ molecules, fcc Au, graphite and Cl₂ molecules.", "Our list of phases has no other structure of this formula, so none was compared."], "caution": "Some of these results are doubtful; see the notes after them.", "values": {"formation_energy_eV_per_atom": -0.113, "energy_above_hull_meV_per_atom": 220, "cohesive_energy_eV_per_atom": 4.9, "band_gap_eV": 1.9, "gap_is_direct": false, "least_direct_gap_eV": 1.91, "density_g_per_cm3": 2.22, "volume_Å3_per_atom": 11.87, "magnetic_order": "none", "formation_energy_with_spin_orbit_eV_per_atom": -0.115, "band_gap_with_spin_orbit_eV": 1.93, "least_direct_gap_with_spin_orbit_eV": 1.95, "covalent_groups_of_non_metals_per_formula_unit": {"C16H13N2": 1}, "dimensions_of_bonding": 0, "is_polar": true, "nearest_neighbours_Å": {"H–C": 1.08, "N–H": 1.09, "N–C": 1.33, "C–C": 1.38, "Au–Cl": 2.3}, "neighbours": {"N1": "2 C at 1.33 and 1.35 Å (119° apart)", "N2": "1 H at 1.09 Å and 2 C at 1.34 and 1.35 Å (C–N–C 123°)", "H1, H3, H4, H5, H6, H7, H8, H9, H10, H11, H12 and H13": "1 C at 1.08 to 1.09 Å", "H2": "1 N at 1.09 Å, facing 1 N at 1.60 Å (N–H···N 172°)", "Au": "5 Cl (1 at 2.30, 3 at 2.31 and 1 at 3.19 Å) [AuCl₄ square]", "C1 and C7": "1 N at 1.35 Å and 2 C at 1.39 to 1.47 Å", "C2 and C6": "3 C at 1.39 to 1.47 Å", "C3, C5, C8, C9, C10, C11, C12, C13, C14 and C16": "1 H at 1.08 to 1.09 Å and 2 C at 1.38 to 1.40 Å (C–C–C 118 to 120°)", "C4 and C15": "1 H at 1.08 to 1.09 Å, 1 N at 1.33 to 1.34 Å and 1 C at 1.38 to 1.39 Å (N–C–C 120 to 123°)", "Cl1, Cl2 and Cl3": "1 Au at 2.31 Å", "Cl4": "2 Au at 2.30 and 3.19 Å (163° apart)"}, "shortest_distances_of_other_pairs_Å": {"Au–C": 3.29}, "lowest_mixture_of_other_formulas": [{"formula": "C", "share_of_atoms": 0.424}, {"formula": "NH4(HCl)3Cl", "space_group": "R3c", "share_of_atoms": 0.222, "formation_energy_eV_per_atom": -0.674, "structure_is_by_analogy": true}, {"formula": "NH4Cl", "space_group": "P-43m", "share_of_atoms": 0.222, "formation_energy_eV_per_atom": -0.706, "structure_is_from": "the Materials Project"}, {"formula": "CH4", "space_group": "I-43m", "share_of_atoms": 0.104, "formation_energy_eV_per_atom": -0.258, "structure_is_from": "the Materials Project"}, {"formula": "Au", "share_of_atoms": 0.028}], "energy_above_that_mixture_meV_per_atom": 220}, "structure": {"cell": {"a": 9.286, "b": 12.338, "c": 7.509, "beta": 96.61}, "sites": [["N", "2a", 0.0004, 0.1859, 0.0053], ["N", "2a", 0.2094, 0.2812, 0.8432], ["H", "2a", 0.066, 0.1154, 0.6465], ["H", "2a", 0.1298, 0.2362, 0.9093], ["H", "2a", 0.1237, 0.4237, 0.93], ["H", "2a", 0.2515, 0.2026, 0.2156], ["H", "2a", 0.3124, 0.4621, 0.3065], ["H", "2a", 0.4904, 0.1217, 0.3156], ["H", "2a", 0.4949, 0.2447, 0.6175], ["H", "2a", 0.5034, 0.4449, 0.6526], ["H", "2a", 0.5185, 0.0782, 0.8261], ["H", "2a", 0.6428, 0.2307, 0.9312], ["H", "2a", 0.6419, 0.0616, 0.118], ["H", "2a", 0.8786, 0.3039, 0.8634], ["H", "2a", 0.8772, 0.02, 0.7381], ["Au", "2a", 0.7971, 0.3411, 0.3422], ["C", "2a", 0.0018, 0.0964, 0.1081], ["C", "2a", 0.1436, 0.0491, 0.1726], ["C", "2a", 0.1581, 0.0633, 0.6872], ["C", "2a", 0.209, 0.3893, 0.8603], ["C", "2a", 0.2642, 0.1152, 0.2198], ["C", "2a", 0.293, 0.1092, 0.743], ["C", "2a", 0.3078, 0.2275, 0.7579], ["C", "2a", 0.3135, 0.4508, 0.7918], ["C", "2a", 0.3982, 0.0695, 0.2764], ["C", "2a", 0.4136, 0.0424, 0.7843], ["C", "2a", 0.4158, 0.2863, 0.6881], ["C", "2a", 0.4191, 0.3983, 0.7061], ["C", "2a", 0.7421, 0.1894, 0.9811], ["C", "2a", 0.7425, 0.0966, 0.0852], ["C", "2a", 0.8741, 0.2315, 0.9448], ["C", "2a", 0.8736, 0.0501, 0.1513], ["Cl", "2a", 0.0445, 0.331, 0.4176], ["Cl", "2a", 0.5501, 0.3436, 0.2569], ["Cl", "2a", 0.7646, 0.1922, 0.5188], ["Cl", "2a", 0.8284, 0.4894, 0.1653]], "relaxed_in": "r²SCAN+rVV10", "before_relaxation": {"source": "a measured one from the Crystallography Open Database", "space_group": "Pc", "cell": {"a": 9.369, "b": 12.334, "c": 7.678, "beta": 96.13}, "sites": [["N", "2a", 0, 0.1863, 0], ["N", "2a", 0.2097, 0.279, 0.8429], ["H", "2a", 0.0762, 0.1084, 0.6517], ["H", "2a", 0.136, 0.238, 0.8935], ["H", "2a", 0.1388, 0.4235, 0.9206], ["H", "2a", 0.2503, 0.1961, 0.2097], ["H", "2a", 0.3178, 0.4737, 0.3055], ["H", "2a", 0.4736, 0.1198, 0.3113], ["H", "2a", 0.4852, 0.2459, 0.6275], ["H", "2a", 0.4961, 0.4363, 0.6623], ["H", "2a", 0.5011, 0.07, 0.826], ["H", "2a", 0.6542, 0.2257, 0.9389], ["H", "2a", 0.6554, 0.0682, 0.1158], ["H", "2a", 0.8741, 0.2965, 0.8694], ["H", "2a", 0.877, 0.0101, 0.7248], ["Au", "2a", 0.802, 0.3413, 0.3494], ["C", "2a", 0.0011, 0.0977, 0.1045], ["C", "2a", 0.1423, 0.0511, 0.1683], ["C", "2a", 0.1581, 0.0615, 0.683], ["C", "2a", 0.2116, 0.3877, 0.8605], ["C", "2a", 0.2606, 0.1179, 0.2174], ["C", "2a", 0.2908, 0.1063, 0.7423], ["C", "2a", 0.3064, 0.2253, 0.7576], ["C", "2a", 0.3163, 0.448, 0.7935], ["C", "2a", 0.3922, 0.073, 0.2768], ["C", "2a", 0.408, 0.0388, 0.7873], ["C", "2a", 0.4144, 0.2833, 0.6887], ["C", "2a", 0.4201, 0.3951, 0.7081], ["C", "2a", 0.7439, 0.1911, 0.9827], ["C", "2a", 0.7449, 0.0996, 0.087], ["C", "2a", 0.8741, 0.2322, 0.9422], ["C", "2a", 0.8747, 0.0532, 0.1496], ["Cl", "2a", 0.0427, 0.3284, 0.4234], ["Cl", "2a", 0.5588, 0.3478, 0.2674], ["Cl", "2a", 0.7651, 0.1938, 0.5188], ["Cl", "2a", 0.8374, 0.4881, 0.1807]]}}, "measured": ["Measured at 150 K: a = 9.369 Å, b = 12.334 Å, c = 7.678 Å and β = 96.13° (Stoccoro et al., Dalton Transactions, 2009; COD 7001145). The relaxed volume is 3.1% smaller. In the measured cell, the relaxed fractional coordinates put every atom but H within 0.13 Å of its measured place, and every H within 0.20 Å. A measured place of H is often rough, above all where it was found with X-rays, which hardly see H and put it too near the atom that it is bonded to."], "notes_on_the_results": {"notes": ["DFT reaches this structure both by itself and after a learned potential has taken the relaxation's first steps. No distortion of lower symmetry was looked for, except any that an order of spins or orbitals brings, so the crystal may be unstable against one.", "Through its 5 Cl, Au shares corners with 2 Au (Au–Cl–Au 163°). That count leaves out N and C.", "The strongest bonds, judged by their lengths, form separate C₁₆H₁₃N₂ and AuCl₄ groups, and the shortest contact between those is N–H at 1.60 Å. That joins two of one kind of part, and not parts of different kinds. Between atoms other than H it is N–N at 2.68 Å.", "No moments survive from a start with parallel spins.", "The band gap is indirect, from a point near k = (0, 0, 0.25) to the zone-boundary point k = (0, 0.5, 0). The least direct gap lies at Γ. Here k is in the reciprocal axes of the conventional cell.", "In our tests on crystals of molecules, so narrow a gap in r²SCAN+rVV10 was typically 25 to 40% narrower than HSE06's."]}, "run_times": {"relaxation_and_ground_state": ["The learned potential PET-MAD, first guess at the structure, which DFT may not use (72 atoms): 57 s on 4 vCPUs (AMD EPYC).", "r²SCAN+rVV10 single point, 3 runs (72 atoms): from 18 s (8 k-points) to 35 s (12 k-points, spin-polarised) on 16 vCPUs (Intel Xeon), summing to 75 s.", "r²SCAN+rVV10 relaxation, 3 runs (72 atoms): from 53 s (8 k-points, 10 steps) to 69 s (48 k-points, 2 steps) on 16 vCPUs, summing to 3.2 min.", "r²SCAN+rVV10 single point with band energies, 2 runs (72 atoms, 12 k-points): 27 s (bands at 22 k-points) and 85 s (bands at 57 k-points) on 16 vCPUs.", "r²SCAN+rVV10+SOC single point with band energies (72 atoms, 8 k-points, bands at 11 k-points): 69 s on 16 vCPUs (Intel Xeon).", "Together these used 2.0 vCPU-hours."]}}